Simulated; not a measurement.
{"formula": "YPdPtAl", "space_group": "P-3m1", "property": "relaxed structure and formation energy", "method": {"name": "r²SCAN", "program": "our DFT code", "known_error": "On alloys and other crystals with few anions or none in our tests, it missed measured formation enthalpies by 0.05 eV per atom and volumes by 1.5% on average. Its competing phases and elements may have used any of our builds. Put on one zero, their energies agreed within 0.13 meV per atom in nine of ten, but about one magnetic run in fifty ended in another state."}, "notes": ["A learned potential took the relaxation's first steps, and DFT finished it. No distortion of lower symmetry was looked for, except any that an order of spins or orbitals brings, so the crystal may be unstable against one.", "The values with spin–orbit coupling rest on a further run, with no atom moved. All the others leave it out. In our tests on six compounds, our DFT code and VASP differed by 0.01 eV per atom on average in the coupling's effect on the formation energy.", "The hull is built from a list of measured and predicted phases of these elements, in the same method. Most of those were relaxed by a learned potential and then loosely by DFT, which in a few left the potential's cell as it was.", "In our tests the cohesive energies of 22 transition metals missed by 0.4 eV per atom on average, and a compound carries its elements' errors in proportion.", "The states at the Fermi level are averaged over about 0.1 eV.", "A label such as Al1 counts that element's sites, in the structure's order.", "The formation energy is relative to hcp Y (ferromagnetic in r²SCAN, unlike the real metal; the moments lower that metal by about 40 meV per Y atom), fcc Pd (ferromagnetic in r²SCAN, unlike the real metal; the moments lower that metal by about 10 meV per Pd atom), fcc Pt and fcc Al.", "Our list of phases has no other structure of this formula, so none was compared."], "structure": {"cell": {"a": 4.326, "c": 9.221}, "sites": [["Y", "2d", "1/3", "2/3", 0.2471], ["Pd", "2d", "1/3", "2/3", 0.5769], ["Pt", "2d", "1/3", "2/3", 0.9177], ["Al", "1a", 0, 0, 0], ["Al", "1b", 0, 0, 0.5]], "relaxed_in": "r²SCAN", "before_relaxation": {"source": "a calculated one from the Open Quantum Materials Database", "space_group": "P-3m1", "cell": {"a": 4.352, "c": 9.25}, "sites": [["Y", "2d", "1/3", "2/3", 0.2463], ["Pd", "2d", "1/3", "2/3", 0.5785], ["Pt", "2d", "1/3", "2/3", 0.9168], ["Al", "1a", 0, 0, 0], ["Al", "1b", 0, 0, 0.5]]}}, "values": {"formation_energy_eV_per_atom": -1.122, "energy_above_hull_meV_per_atom": 26, "cohesive_energy_eV_per_atom": 5.5, "band_gap_eV": 0.0, "states_at_fermi_level_per_eV_per_atom": 0.51, "unenhanced_sommerfeld_coefficient_mJ_per_K2_per_mol_of_atoms": 1.2, "density_g_per_cm3": 9.27, "volume_Å3_per_atom": 18.68, "magnetic_order": "none", "formation_energy_with_spin_orbit_eV_per_atom": -1.109, "band_gap_with_spin_orbit_eV": 0.0, "states_at_fermi_level_with_spin_orbit_per_eV_per_atom": 0.51, "dimensions_of_bonding": 3, "is_polar": false, "nearest_neighbours_Å": {"Pd–Al": 2.6, "Pt–Al": 2.61, "Y–Pt": 2.92}, "neighbours": {"Y": "4 Pt (3 at 2.92 and 1 at 3.04 Å), 4 Pd (3 at 2.98 and 1 at 3.04 Å) and 6 Al (3 at 3.38 and 3 at 3.42 Å)", "Pd": "3 Al at 2.60 Å, 3 Pd at 2.87 Å, 4 Y (3 at 2.98 and 1 at 3.04 Å) and 1 Pt at 3.14 Å", "Pt": "3 Al at 2.61 Å, 3 Pt at 2.92 Å, 4 Y (3 at 2.92 and 1 at 3.04 Å) and 1 Pd at 3.14 Å", "Al1": "6 Pt at 2.61 Å and 6 Y at 3.38 Å", "Al2": "6 Pd at 2.60 Å and 6 Y at 3.42 Å [distorted icosahedron]"}, "lowest_mixture_of_other_formulas": [{"formula": "YPd5Al2", "space_group": "I4/mmm", "share_of_atoms": 0.4, "formation_energy_eV_per_atom": -0.957, "structure_is_from": "the Materials Project"}, {"formula": "Y2Pt4Al3", "space_group": "Cmce", "share_of_atoms": 0.225, "formation_energy_eV_per_atom": -1.257, "structure_is_from": "Alexandria"}, {"formula": "YPtAl", "space_group": "Pnma", "share_of_atoms": 0.225, "formation_energy_eV_per_atom": -1.241, "structure_is_from": "the Materials Project"}, {"formula": "YPt", "space_group": "Pnma", "share_of_atoms": 0.15, "formation_energy_eV_per_atom": -1.351, "structure_is_from": "the Materials Project"}], "energy_above_that_mixture_meV_per_atom": 26}, "notes_on_the_results": {"notes": ["No lower state came from starting with parallel or opposed spins."]}, "run_times": {"relaxation_and_ground_state": ["The learned potential PET-MAD, first guess at the structure, which DFT may not use (8 atoms): 10 s on 4 vCPUs (AMD EPYC).", "Our DFT code, r²SCAN single point, 10 runs: from 6 s (8 atoms, 81 k-points, spin-polarised) to 19 s (16 atoms, 128 k-points, spin-polarised, light settings) on 4 vCPUs (AMD EPYC), summing to 1.9 min.", "Our DFT code, r²SCAN single point, 2 runs (16 atoms, 128 k-points, spin-polarised, light settings): 13 to 14 s each on 16 vCPUs (AMD EPYC).", "Our DFT code, r²SCAN relaxation (8 atoms, 300 k-points, 5 steps): 7 s on 16 vCPUs (AMD EPYC).", "Our DFT code, r²SCAN single point with band energies (8 atoms, 405 k-points, bands at 191 k-points): 7 s on 16 vCPUs (AMD EPYC).", "Our DFT code, r²SCAN single point with density of states (8 atoms, 196 k-points, 1,568-point k-mesh for the density of states): 66 s on 4 vCPUs (Intel Xeon).", "Our DFT code, r²SCAN+SOC single point with density of states (8 atoms, 196 k-points, 1,568-point k-mesh for the density of states): 26 s on 16 vCPUs (AMD EPYC).", "Together these used 31 vCPU-minutes."]}}